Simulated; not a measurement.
{"formula": "LaCeI5", "space_group": "P2_1/m", "property": "Bader charges", "method": {"name": "r²SCAN+rVV10, with Bader's analysis of the density", "program": "our DFT code", "known_error": "In our tests on over 100 crystals, our DFT code's and VASP's mean charges of an element differed by 0.01 e in the median, and by about 0.3 e at most, in perchlorates, where our DFT code's match a calculation with all the electrons."}, "notes": ["A Bader charge is not an oxidation state: in a salt it's usually smaller, and in an alloy it also counts how the atoms share the space.", "Our own script averages the atoms' charges, and gives any maximum of the density on a bond between two like atoms of a non-metal or metalloid to those atoms.", "The values leave out spin–orbit coupling.", "The remaining notes are on the crystal's structure and ground state.", "r²SCAN leaves the 4f electron of trivalent Ce at the Fermi level, which can make an insulator a metal. A partly filled 4f shell has several states in r²SCAN, and a calculation can end in one that is up to 0.1 eV per atom above the lowest.", "Beside the open 4f shell of trivalent Ce, Eu or Yb, the gap in r²SCAN+rVV10 usually opens at the 4f levels, and was 4 to 8 times too narrow in our tests on five oxides.", "r²SCAN+rVV10 can choose the wrong magnetic order, or give one to a crystal that really has none."], "caution": "Some of these results are doubtful; see the notes after them.", "structure": {"cell": {"a": 8.665, "b": 4.411, "c": 14.656, "beta": 89.82}, "sites": [["La", "2e", 0.0794, 0.25, 0.1577], ["Ce", "2e", 0.5813, 0.25, 0.6569], ["I", "2e", 0.1633, 0.25, 0.7746], ["I", "2e", 0.1445, 0.25, 0.3778], ["I", "2e", 0.4521, 0.25, 0.1795], ["I", "2e", 0.6533, 0.25, 0.43], ["I", "2e", 0.8047, 0.25, 0.9916]], "relaxed_in": "r²SCAN+rVV10", "starting_structure": "a calculated one from the Alexandria database"}, "values": {"mean_charges_e": null}, "ground_state": {"method": "r²SCAN+rVV10", "program": "our DFT code", "energy_above_hull_meV_per_atom": 0, "magnetic_order": "ferromagnetic", "kind_of_order_is_decided_in_this_method": false}, "notes_on_the_results": {"notes": ["A run for this analysis departs from the ground state's: a moment differs by 2.65 μB. So one of the two isn't converged, or they are in different states. For that reason its figures, which follow, don't count as the crystal's values.", "Bader charges, in e, as each element's mean: La +1.68, Ce +1.64 and I −0.66.", "The atoms' regions have mean volumes, in Å³, of: La 24.6, Ce 24.2 and I 45.5.", "The remaining notes are on the crystal's structure and ground state.", "The magnetic order is undecided, since the lowest states are too close to rank with confidence.", "A distortion to a lower symmetry shifts atoms by up to 0.02 Å, which is averaged out in the structure that is given."]}, "run_times": {"this_property": ["Our DFT code, r²SCAN+rVV10 single point with Bader charges (56 atoms, 48 k-points, spin-polarised): 75 min on 32 vCPUs (AMD EPYC)."]}}